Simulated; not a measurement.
{"formula": "NaHgCl3", "space_group": "Pnma", "property": "Seebeck coefficient against doping and temperature", "of": {"carriers": "holes"}, "method": {"name": "Boltzmann equation at a constant relaxation time, on HSE06's bands with spin–orbit coupling, as our own script fitted them to its levels and r²SCAN's", "program": "The DFT code and BoltzTraP2 26.3.1", "known_error": "In our only tests with gaps over 1 eV in r²SCAN, on three oxides and TiCoSb, whose gaps reach 2.2 eV, it fell short of all 14 measured coefficients, typically by a third."}, "notes": ["BoltzTraP2 interpolated the bands from 103 k-points that symmetry leaves distinct, and misses further points near the edges by about 3 meV.", "Each mass is that of one parabolic band with as many holes and the same conductivity or Seebeck coefficient.", "The values without an axis are for grains of all orientations side by side.", "While one sign of carrier conducts, the coefficient depends on how the relaxation time changes with energy, and not on its length. The second set of values has scattering in proportion to the density of states, which in doped crystals missed measurements by more, nearly always falling short, and sometimes had the wrong sign.", "The highest power factor is sought among the dopings of 10¹⁷ to 10²¹ per cm³ that give the coefficient the carriers' own sign, and leave the Fermi level within 0.5 eV of the gap.", "Doping only moves the Fermi level in the static crystal's bands, which is crude at 10²¹ per cm³. Phonon drag and polarons are left out, and whether the crystal can be so doped or so heated isn't calculated.", "The remaining notes are on the crystal's structure and ground state.", "The gap of a halide in r²SCAN+rVV10 is typically 25 to 35% too narrow, by our tests."], "caution": "The crystal's structure or ground state is in some doubt; see the notes after the results.", "values": {"net_doping_per_cm3": [1e+18, 1e+19, 1e+20, 1e+21], "seebeck_coefficient_microvolt_per_K": {"300 K": [647, 449, 252, 68], "600 K": [710, 511, 313, 121], "900 K": [755, 557, 359, 166]}, "seebeck_coefficient_with_scattering_by_density_of_states_microvolt_per_K": {"300 K": [619, 421, 227, 45], "600 K": [678, 480, 282, 81], "900 K": [715, 517, 318, 119]}, "seebeck_coefficient_by_axis_microvolt_per_K": {"a": {"300 K": [648, 450, 252, 58], "600 K": [696, 497, 298, 94], "900 K": [728, 529, 330, 130]}, "b": {"300 K": [651, 453, 258, 91], "600 K": [740, 541, 344, 162], "900 K": [795, 596, 399, 209]}, "c": {"300 K": [619, 421, 226, 73], "600 K": [712, 514, 318, 146], "900 K": [782, 584, 388, 206]}}, "conductivity_over_relaxation_time_1e18_per_ohm_m_s": {"300 K": [0.011, 0.11, 1.1, 9.1], "600 K": [0.0084, 0.084, 0.82, 6.8], "900 K": [0.006, 0.06, 0.59, 4.9]}, "conductivity_over_relaxation_time_by_axis_1e18_per_ohm_m_s": {"a": {"300 K": [0.021, 0.21, 2.1, 18], "600 K": [0.016, 0.16, 1.6, 12], "900 K": [0.01, 0.1, 1.0, 7.9]}, "b": {"300 K": [0.0085, 0.085, 0.84, 7.9], "600 K": [0.0076, 0.076, 0.75, 7.0], "900 K": [0.0064, 0.064, 0.63, 5.9]}, "c": {"300 K": [0.0022, 0.022, 0.2, 1.4], "600 K": [0.0015, 0.015, 0.15, 1.2], "900 K": [0.0012, 0.012, 0.11, 1.0]}}, "fermi_level_below_the_valence_band_top_eV": {"300 K": [-0.14, -0.08, -0.01, 0.09], "600 K": [-0.33, -0.21, -0.08, 0.07], "900 K": [-0.54, -0.36, -0.18, 0.02]}, "conductivity_mass_in_electron_masses": {"300 K": [2.6, 2.6, 2.7, 3.1], "600 K": [3.4, 3.4, 3.4, 4.2], "900 K": [4.7, 4.7, 4.8, 5.7]}, "seebeck_mass_in_electron_masses": {"300 K": [3.3, 3.3, 3.2, 2.3], "600 K": [2.7, 2.7, 2.6, 2.3], "900 K": [2.5, 2.5, 2.5, 2.4]}, "highest_power_factor_over_relaxation_time_1e10_W_per_m_K2_s": {"300 K": 8.0, "600 K": 12, "900 K": 14}, "doping_at_that_power_factor_per_cm3": {"300 K": 3e+20, "600 K": 4e+20, "900 K": 8e+20}, "seebeck_coefficient_at_that_power_factor_microvolt_per_K": {"300 K": 169, "600 K": 186, "900 K": 188}, "gap_of_these_bands_eV": 3.88}, "structure": {"cell": {"a": 8.219, "b": 4.063, "c": 15.493}, "sites": [["Na", "4c", 0.1287, 0.25, 0.0985], ["Hg", "4c", 0.1542, 0.25, 0.406], ["Cl", "4c", 0.1111, 0.25, 0.9151], ["Cl", "4c", 0.1478, 0.25, 0.5628], ["Cl", "4c", 0.5418, 0.25, 0.2327]], "relaxed_in": "r²SCAN+rVV10", "starting_structure": "a calculated one from the Materials Project"}, "ground_state": {"method": "r²SCAN+rVV10", "program": "dft", "energy_above_hull_meV_per_atom": 46, "magnetic_order": "none"}, "notes_on_the_results": {"notes": ["The bands are r²SCAN's, corrected by a fit to HSE06's own levels at 35 k-points. Near the edges the fit misses a point that is left out of it by about 6 meV, on average.", "The bands have a gap of 3.88 eV, against a gap of 3.05 eV in r²SCAN with spin–orbit coupling.", "Within 0.3 eV of their top, the valence bands have maxima at the zone-boundary point k = (0.5, 0, 0) (one valley, shared by 2 bands) and at a point near k = (0.27, 0.17, 0) (2 valleys, 0.23 eV lower). Here k is in the reciprocal axes of the conventional cell. Near the valence band's top the fit misses one of HSE06's own levels by 26 meV, so a valley there may be only the fit's, and the holes' masses and coefficients may be well off. Valleys with a barrier of under 15 meV between them count as one.", "The remaining notes are on the crystal's structure and ground state.", "The crystal's relaxation moved far from the starting structure."]}, "run_times": {"this_property": ["r²SCAN single point, 2 runs (20 atoms): 19 s (16 k-points) and 36 s (80 k-points) on 4 vCPUs (AMD EPYC).", "r²SCAN single point with band energies (20 atoms, 16 k-points, bands at 44 k-points): 12 s on 16 vCPUs (AMD EPYC).", "r²SCAN single point with band energies, 2 runs (20 atoms, 16 k-points): 17 s (bands at 7 k-points) and 19 s (bands at 8 k-points) on 4 vCPUs (AMD EPYC).", "r²SCAN+SOC single point with band energies, 5 runs (20 atoms, 16 k-points): from 13 s (bands at 14 k-points) to 2.2 min (bands at 74 k-points) on 16 vCPUs, summing to 4.3 min.", "Gaussian-process model of a hybrid's correction to the bands, 3 runs: 1 to 2 s each on 4 vCPUs (AMD EPYC), summing to 4 s.", "HSE06+SOC single point with band energies, 4 runs (20 atoms, 8 k-points, light settings): from 1.9 min (bands at 9 k-points) to 3.1 min (bands at 6 k-points) on 32 vCPUs (Intel Xeon), summing to 10 min.", "BoltzTraP2, band interpolation and Boltzmann transport (20 atoms, 23 bands, 103 irreducible k-points): 5 s on 4 vCPUs (AMD EPYC).", "BoltzTraP2, band interpolation and search for valleys (20 atoms, 23 bands, 103 irreducible k-points): 2 s on 4 vCPUs (AMD EPYC).", "Together these used 6.6 vCPU-hours."]}}